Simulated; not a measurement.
{"formula": "Cs2UF6", "space_group": "P-3m1", "property": "relaxed structure and formation energy", "method": {"name": "r²SCAN+U (U = 1 eV on uranium)", "program": "our DFT code", "known_error": "On oxides and halides of Ce and uranium in our tests, it missed measured formation enthalpies by 0.04 eV per atom on average."}, "notes": ["A learned potential took the relaxation's first steps, and DFT finished it. No distortion of lower symmetry was looked for, except any that an order of spins or orbitals brings, so the crystal may be unstable against one.", "The values with spin–orbit coupling rest on a further run, with no atom moved and the spins started along c. All the others leave it out.", "The hull is built from a list of measured and predicted phases of these elements, in the same method. Most of those were relaxed by a learned potential and then loosely by DFT, which in a few left the potential's cell as it was.", "The energies of the metals with a U, and of O₂, F₂ and Cl₂, each have a shift that is fitted to measured formation enthalpies.", "In our tests on fluorides of Cr and Co, the method favoured the metal's higher valence by about 0.2 eV per metal atom, which bears on the energy above the hull.", "The formation energy is relative to bcc Cs, uranium's fitted energy and F₂'s fitted energy.", "The moments on uranium are the spins alone, without the orbital moment, which opposes the spin and is usually as large or larger. The real moments on uranium, and their order, may be quite different, or they may vanish.", "Uranium has no stable isotope, so this crystal is radioactive.", "The formation energy isn't corrected for spin–orbit coupling.", "In our tests on UO₂, CeO₂ and CeF₃, the gap in r²SCAN+U was about 1 to 3 eV too narrow (against the measured gaps in Chen and Kaltsoyannis, J. Phys. Chem. C 126, 11426, 2022; Lukens et al., Chemical Science, 2023; and Itoh et al., Journal of Luminescence, 2009).", "With spin–orbit coupling a gap in r²SCAN+U is usually too narrow, so it needn't be nearer the real one than the gap without.", "r²SCAN+U can choose the wrong magnetic order, or give one to a crystal that really has none."], "caution": "Some of these results are doubtful; see the notes after them.", "structure": {"cell": {"a": 6.613, "c": 5}, "sites": [["Cs", "2d", "1/3", "2/3", 0.2998], ["U", "1a", 0, 0, 0], ["F", "6i", 0.1601, 0.8399, 0.762]], "relaxed_in": "r²SCAN+U (U = 1 eV on uranium)", "before_relaxation": {"source": "a calculated one from the Alexandria database", "space_group": "P-3m1", "cell": {"a": 6.733, "c": 5.07}, "sites": [["Cs", "2d", "1/3", "2/3", 0.3063], ["U", "1a", 0, 0, 0], ["F", "6i", 0.1588, 0.8412, 0.7697]]}}, "values": {"formation_energy_eV_per_atom": -3.601, "energy_above_hull_meV_per_atom": 43, "band_gap_eV": 2.15, "gap_is_direct": false, "least_direct_gap_eV": 2.17, "density_g_per_cm3": 5.42, "volume_Å3_per_atom": 21.04, "magnetic_order": "ferromagnetic", "kind_of_order_is_decided_in_this_method": false, "net_moment_μB_per_formula_unit": 2.0, "band_gap_with_spin_orbit_eV": 1.79, "dimensions_of_bonding": 3, "is_polar": false, "nearest_neighbours_Å": {"U–F": 2.19, "Cs–F": 3.05}, "neighbours": {"Cs": "12 F (3 at 3.05, 6 at 3.32 and 3 at 3.34 Å) [CsF₁₂ anticuboctahedron]", "U": "6 F at 2.19 Å [UF₆ octahedron, angles 87 to 93°]", "F": "1 U at 2.19 Å and 4 Cs (1 at 3.05, 2 at 3.32 and 1 at 3.34 Å)"}, "lowest_mixture_of_other_formulas": [{"formula": "Cs3UF7", "space_group": "Cm", "share_of_atoms": 0.611, "formation_energy_eV_per_atom": -3.489, "structure_is_from": "Alexandria"}, {"formula": "CsUF5", "space_group": "Cmce", "share_of_atoms": 0.389, "formation_energy_eV_per_atom": -3.798, "structure_is_by_analogy": true}], "energy_above_that_mixture_meV_per_atom": 8}, "repeats": [{"of": "relaxation and ground state", "report": ["VASP relaxed Cs₂UF₆ again in r²SCAN+U, from our DFT code's structure and magnetic order, with VASP's own PAW files. Our DFT code's values are in brackets.", "It has space group P-3m1, with a = 6.621 Å (6.613 Å), c = 4.996 Å (5.000 Å), and no atom shifted by more than 0.005 Å within the cell.", "Formation energy: −3.588 eV per atom (−3.601).", "Volume: 21.07 Å³ per atom (21.04).", "Gap: 2.15 eV (2.15).", "Net moment: 2.00 μB per formula unit (2.00).", "Largest site moment: 1.70 μB (1.66).", "VASP's U acts within its atomic spheres, on other orbitals than our DFT code's, so the codes differ more than they would without a U. VASP's fitted energies for U and F were matched to our DFT code's results, so the formation energies agree partly by construction.", "The repeat ended in the magnetic order that it was started in.", "VASP can't search for the lowest filling of the f orbitals, so it was started from the one that our DFT code found, and kept that. Started from free atoms instead, it finds the same filling."], "run_times": {"this_calculation": ["The learned potential PET-OMat, finite-difference Hessian to precondition DFT's relaxation (9 atoms): 10 s on 4 vCPUs (AMD EPYC)."]}}], "notes_on_the_results": {"notes": ["Another state ties with parallel spins, which are shown by convention.", "The lowest orders that were compared lie within 1 meV per magnetic atom of each other, so in this method the crystal would order only below about 10 K, if at all, unless other pairs of spins couple more strongly.", "The crystal lies 43 meV per atom above another structure of this formula, one built by analogy with a form of Rb₂UF₆, in space group Cmcm. That structure has a formation energy of −3.644 eV per atom and 19.8 Å³ per atom, and is listed with 18 atoms in its primitive cell. On its own mesh of k-points, that structure's gap is 1.9 eV in r²SCAN+U (a full calculation may find another magnetic order, and a gap that differs by about 1 eV).", "The magnetic order is undecided, since the lowest states are too close to rank with confidence.", "Occupations of the f shells' natural orbitals, out of 1 for each spin, with U = 1 eV on uranium: U, majority 1.00, 0.99, 0.11 × 2, 0.09, 0.04 × 2 and minority 0.09, 0.08 × 2, 0.04 × 2, 0.03, 0.00. These 5f orbitals are found without spin–orbit coupling, which would mix them, so the real states are combinations of them.", "The electrons with a U may settle in several states, and this is the lowest that a search found in this cell.", "The band gap is indirect, from A to M. Both edges of the gap belong to the majority spin. The least direct gap within one spin lies at L."]}, "run_times": {"relaxation_and_ground_state": ["The learned potential PET-OMat, first guess at the structure, which DFT may not use (9 atoms): 10 s on 4 vCPUs (AMD EPYC).", "Our DFT code, r²SCAN+U single point, 12 runs: from 8 s (9 atoms, 60 k-points, light settings) to 48 s (18 atoms, 30 k-points, spin-polarised, light settings) on 4 vCPUs, summing to 4.9 min.", "Our DFT code, r²SCAN+U single point (18 atoms, 144 k-points, spin-polarised): 26 s on 16 vCPUs (AMD EPYC).", "Our DFT code, r²SCAN+U search for the lowest filling of the orbitals, 2 runs (9 atoms, 18 k-points, spin-polarised, light settings): 5 to 8 s each on 4 vCPUs (AMD EPYC).", "Our DFT code, r²SCAN+U relaxation (9 atoms, 60 k-points, spin-polarised, 7 steps): 65 s on 4 vCPUs (AMD EPYC).", "Our DFT code, r²SCAN+U single point with band energies (9 atoms, 288 k-points, bands at 51 k-points, spin-polarised): 13 s on 16 vCPUs (AMD EPYC).", "Our DFT code, r²SCAN+U single point with band energies, 2 runs (9 atoms, spin-polarised): 22 s (36 k-points, bands at 14 k-points) and 52 s (288 k-points, bands at 15 k-points) on 4 vCPUs.", "Our DFT code, r²SCAN+U+SOC single point with band energies (9 atoms, 36 k-points, bands at 14 k-points): 89 s on 4 vCPUs (AMD EPYC).", "Our DFT code, r²SCAN+U+SOC single point with band energies (9 atoms, 36 k-points, with a search for the band edges over many further k-points): 76 s on 16 vCPUs (Intel Xeon).", "Together these used 67 vCPU-minutes."]}}